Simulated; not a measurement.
{"conductor": "Rh (fcc)", "space_group": "Fm-3m (225)", "shape": "a free-standing (111) film", "atoms_in_the_bare_cut's_repeat": "Rh10", "nominal_thickness_nm_at_r²SCAN's_lattice": 2.2, "series": ["The (111) films of Rh (fcc)"], "about": "The ballistic conductance counts the channels that are open along the current, with the atoms at rest. It's the most that this perfect periodic structure could pass, with ideal contacts, and isn't a resistivity: a real line conducts far less once it's longer than a mean free path, and roughness can scatter its surface's states most.", "method": "Plane-wave PAW DFT in VASP, in r²SCAN, PBEsol, RPBE and PBEsol+SOC, at 450 eV, with the datasets Rh_pv, about 15 Å of vacuum and no dipole correction. The structure is r²SCAN's, and in PBEsol and RPBE it's scaled evenly to that method's own bulk volume, without being relaxed again. PBEsol+SOC adds spin–orbit coupling to PBEsol's converged potential, without further self-consistency. The self-consistent run, which gives the work function, has a Gaussian smearing of 0.06 eV, and k-points that span 60 Å or more. In its fixed potential we took the bands and their slopes at 780 k-points in r²SCAN, on a mesh that is 2 times as fine near the Fermi level. Our own script then continued each level linearly across its cell of that mesh, found the chemical potential at 300 K, and averaged the number of open channels over the electrons' energies. The bulk's values are calculated likewise, along the same direction. The nominal thickness is that of a layer that holds the conductor's atoms at the bulk's mean volume for an atom. The excess energy is at 0 K, over as much of the bulk crystal as its atoms make. 1 fΩ m² is 10⁻¹⁵ Ω m², and one quantum is 77.5 µS.", "structure_found_by": "It's a flat cut through the crystal. It keeps r²SCAN's bulk lattice along its plane, in the shortest repeat. PBEsol relaxed all its atoms, both as cut and from a shaken start with no symmetry. The shaken one ended no lower, to within 5 meV, so r²SCAN then relaxed the other. Longer repeats and other packings weren't searched, so it needn't be the lowest form, and a real film might reconstruct or break up. r²SCAN's relaxation has 0.1 eV of smearing, and k-points that span 40 Å or more. With those it also tried a start with parallel moments and one with mixed signs. The cell is 0.011 eV lower with moments, so it was relaxed again with them, and the other methods start from those. Each method's final run also started from larger moments, whose state is taken, with no further relaxation, if it's over 3 meV lower. Another magnetic order may be lower still.", "tests": "Our sums gave free electrons' exact conductance within 1% in one, two and three dimensions, but they can miscount at a node or a small gap, usually upwards, unless the mesh there is very fine. Several metals' bulk conductances are within about 1% of those that a second code, our DFT code, gave by another method, and CoSi's and CuAl2's within 3%. A finer mesh moved most tested bulks' by at most about 1%. In seven films, of Cu, Ru, Mo, NiAl, MoP, CoSi and NbAs, a cutoff of 600 eV, 5 Å more vacuum, denser k-points or a finer mesh for the bands moved r²SCAN's conductance by at most 1.1%, its excess energy by 0.4% and its work function by 0.03 eV (0.7%). ", "lab_check": "The conductance hasn't been checked against measurements. The work functions missed our check, on 24 clean faces of ten elements, in films of 1.5 nm or more, against Derry, Kern and Worth's recommended values (as arXiv:1902.07811 quotes them). On average r²SCAN's were 0.28 eV (5.9%) off, PBEsol's 0.20 eV (4.2%) and RPBE's 0.41 eV (8.7%), mostly too low, where our mark was 5%. Their changes between faces were 38 to 43% off, against a mark of 35%, though about 89% had the right sign.", "doubts": ["Some of these results are doubtful; see the notes after them."], "results": {"r²SCAN": {"ballistic_conductance_along": {"[10-1]": {"in_quanta_of_2e2_over_h_per_nm_of_width": 53.2, "per_area_of_the_cross_section_per_fOhm_m2": 1.87, "the_bulk's_per_fOhm_m2": 2.31, "over_the_bulk's": 0.81, "quanta_with_the_chemical_potential_shifted_by_eV": {"-0.2": 54.4, "-0.1": 54.0, "+0.1": 51.5, "+0.2": 50.9}, "percent_in_the_up_spin": 50, "conductivity_over_the_bulk's_if_all_states_had_one_lifetime": 0.634}, "[1-21]": {"in_quanta_of_2e2_over_h_per_nm_of_width": 51.8, "per_area_of_the_cross_section_per_fOhm_m2": 1.83, "the_bulk's_per_fOhm_m2": 2.31, "over_the_bulk's": 0.793, "quanta_with_the_chemical_potential_shifted_by_eV": {"-0.2": 52.6, "-0.1": 52.5, "+0.1": 50.0, "+0.2": 49.5}, "percent_in_the_up_spin": 50, "conductivity_over_the_bulk's_if_all_states_had_one_lifetime": 0.634}}, "density_of_states_at_the_chemical_potential_per_eV_and_atom_of_the_conductor": 1.34, "the_bulk's_density_of_states": 1.23, "work_function_eV": 5.11, "excess_energy_eV_per_atom": 0.174, "excess_energy_per_nominal_surface_J_m2": 2.22, "moments_in_the_atoms'_spheres_muB": {"least": -0.27, "most": 0.27, "sum": 0.0}}, "PBEsol": {"lengths_scaled_by": 0.9935, "ballistic_conductance_along": {"[10-1]": {"in_quanta_of_2e2_over_h_per_nm_of_width": 54.8, "per_area_of_the_cross_section_per_fOhm_m2": 1.94, "the_bulk's_per_fOhm_m2": 2.33, "over_the_bulk's": 0.836, "quanta_with_the_chemical_potential_shifted_by_eV": {"-0.2": 55.4, "-0.1": 55.2, "+0.1": 51.7, "+0.2": 52.2}, "conductivity_over_the_bulk's_if_all_states_had_one_lifetime": 0.661}, "[1-21]": {"in_quanta_of_2e2_over_h_per_nm_of_width": 53.4, "per_area_of_the_cross_section_per_fOhm_m2": 1.89, "the_bulk's_per_fOhm_m2": 2.32, "over_the_bulk's": 0.816, "quanta_with_the_chemical_potential_shifted_by_eV": {"-0.2": 53.8, "-0.1": 53.5, "+0.1": 50.5, "+0.2": 51.0}, "conductivity_over_the_bulk's_if_all_states_had_one_lifetime": 0.661}}, "density_of_states_at_the_chemical_potential_per_eV_and_atom_of_the_conductor": 1.41, "the_bulk's_density_of_states": 1.24, "work_function_eV": 5.27, "excess_energy_eV_per_atom": 0.186, "excess_energy_per_nominal_surface_J_m2": 2.41, "moments_in_the_atoms'_spheres_muB": "none"}, "RPBE": {"lengths_scaled_by": 1.0128, "ballistic_conductance_along": {"[10-1]": {"in_quanta_of_2e2_over_h_per_nm_of_width": 53.2, "per_area_of_the_cross_section_per_fOhm_m2": 1.85, "the_bulk's_per_fOhm_m2": 2.26, "over_the_bulk's": 0.819, "quanta_with_the_chemical_potential_shifted_by_eV": {"-0.2": 54.4, "-0.1": 54.4, "+0.1": 50.5, "+0.2": 51.8}, "conductivity_over_the_bulk's_if_all_states_had_one_lifetime": 0.653}, "[1-21]": {"in_quanta_of_2e2_over_h_per_nm_of_width": 51.9, "per_area_of_the_cross_section_per_fOhm_m2": 1.81, "the_bulk's_per_fOhm_m2": 2.26, "over_the_bulk's": 0.801, "quanta_with_the_chemical_potential_shifted_by_eV": {"-0.2": 52.9, "-0.1": 52.8, "+0.1": 49.3, "+0.2": 50.6}, "conductivity_over_the_bulk's_if_all_states_had_one_lifetime": 0.653}}, "density_of_states_at_the_chemical_potential_per_eV_and_atom_of_the_conductor": 1.55, "the_bulk's_density_of_states": 1.38, "work_function_eV": 4.95, "excess_energy_eV_per_atom": 0.144, "excess_energy_per_nominal_surface_J_m2": 1.79, "moments_in_the_atoms'_spheres_muB": "none"}, "PBEsol+SOC": {"lengths_scaled_by": 0.9935, "ballistic_conductance_along": {"[10-1]": {"in_quanta_of_2e2_over_h_per_nm_of_width": 53.8, "per_area_of_the_cross_section_per_fOhm_m2": 1.91, "the_bulk's_per_fOhm_m2": 2.28, "over_the_bulk's": 0.837, "quanta_with_the_chemical_potential_shifted_by_eV": {"-0.2": 54.7, "-0.1": 54.3, "+0.1": 50.9, "+0.2": 51.2}, "conductivity_over_the_bulk's_if_all_states_had_one_lifetime": 0.649}, "[1-21]": {"in_quanta_of_2e2_over_h_per_nm_of_width": 52.5, "per_area_of_the_cross_section_per_fOhm_m2": 1.86, "the_bulk's_per_fOhm_m2": 2.28, "over_the_bulk's": 0.818, "quanta_with_the_chemical_potential_shifted_by_eV": {"-0.2": 53.0, "-0.1": 52.6, "+0.1": 49.6, "+0.2": 50.0}, "conductivity_over_the_bulk's_if_all_states_had_one_lifetime": 0.649}}, "density_of_states_at_the_chemical_potential_per_eV_and_atom_of_the_conductor": 1.43, "the_bulk's_density_of_states": 1.24}}, "agreement_on_the_conductance_per_area": {"[10-1]": {"range_across_methods_as_percent_of_their_mean": 5, "it_is": "below the bulk's in every method"}, "[1-21]": {"range_across_methods_as_percent_of_their_mean": 5, "it_is": "below the bulk's in every method"}}, "inside_the_film": {"about": "In r²SCAN. The shares of the conductance along [10-1] weigh each state by its projections on the atoms' spheres, which favour d orbitals.", "layers": 10, "spacings_of_the_top_layers_in_the_bulk_and_here_A": [[2.197, 2.155], [2.197, 2.18], [2.197, 2.205]], "percent_of_the_conductance_by_layer_from_the_top": [["Rh", 11.0], ["Rh", 10.4], ["Rh", 9.1], ["Rh", 9.6], ["Rh", 9.9], ["Rh", 9.9], ["Rh", 9.6], ["Rh", 9.1], ["Rh", 10.4], ["Rh", 11.0]]}, "structure_in_r²SCAN": {"repeat_A": [[2.6902, 0.0, 0.0], [1.3451, 2.3298, 0.0]], "currents'_directions": {"[10-1]": [1.0, 0.0, 0.0], "[1-21]": [0.0, -1.0, 0.0]}, "atoms_A": [["Rh", 0.0, 0.0, 7.567], ["Rh", 2.69, 1.553, 9.722], ["Rh", 1.345, 0.777, 11.902], ["Rh", 0.0, 0.0, 14.107], ["Rh", 2.69, 1.553, 16.302], ["Rh", 1.345, 0.777, 18.498], ["Rh", 0.0, 0.0, 20.693], ["Rh", 2.69, 1.553, 22.898], ["Rh", 1.345, 0.777, 25.078], ["Rh", 0.0, 0.0, 27.233]], "their_moments_muB": [0.43, 0.23, -0.04, -0.05, -0.02, 0.02, 0.05, 0.04, -0.23, -0.43]}, "notes_on_the_results": {"doubts": ["It has moments in r²SCAN, unlike the bulk in these runs. r²SCAN tends to overestimate a metal's moments, so they may be too large or spurious.", "The methods differ by over half on the largest moment, which is part of their spread."]}, "run_times": ["r²SCAN relaxation of a bulk crystal, in VASP, 2 runs (1 atoms): 15 to 30 s each on 16 vCPUs (AMD EPYC).", "r²SCAN bands of a bulk crystal, in VASP (1 atoms): 231 s on 16 vCPUs (Intel Xeon).", "PBEsol relaxation of a bulk crystal, in VASP, 2 runs (1 atoms): 5 to 12 s each on 16 vCPUs (AMD EPYC).", "PBEsol bands of a bulk crystal, in VASP (1 atoms): 99 s on 16 vCPUs (AMD EPYC).", "RPBE relaxation of a bulk crystal, in VASP, 2 runs (1 atoms): 14 to 16 s each on 16 vCPUs (AMD EPYC).", "RPBE bands of a bulk crystal, in VASP (1 atoms): 103 s on 16 vCPUs (AMD EPYC).", "PBEsol bands with spin–orbit coupling of a bulk crystal, in VASP (1 atoms): 323 s on 16 vCPUs (AMD EPYC).", "PBEsol relaxation of a film, in VASP, 2 runs (10 atoms): 240 to 820 s each on 16 vCPUs (Intel Xeon).", "r²SCAN relaxation of a film, in VASP, 2 runs (10 atoms): 541 to 942 s each on 16 vCPUs (AMD EPYC).", "r²SCAN single point of a film, in VASP, 3 runs (10 atoms): 508 to 797 s each on 16 vCPUs (AMD EPYC).", "r²SCAN bands of a film, in VASP (10 atoms): 10,453 s on 16 vCPUs (AMD EPYC).", "r²SCAN single point of a bulk crystal, in VASP (1 atoms): 71 s on 16 vCPUs (Intel Xeon).", "PBEsol bands of a film, in VASP (10 atoms): 2,637 s on 16 vCPUs (Intel Xeon).", "PBEsol single point of a film, in VASP (10 atoms): 258 s on 16 vCPUs (Intel Xeon).", "PBEsol single point of a bulk crystal, in VASP (1 atoms): 22 s on 16 vCPUs (AMD EPYC).", "RPBE bands of a film, in VASP (10 atoms): 3,843 s on 16 vCPUs (AMD EPYC).", "RPBE single point of a film, in VASP (10 atoms): 410 s on 16 vCPUs (AMD EPYC).", "RPBE single point of a bulk crystal, in VASP (1 atoms): 17 s on 16 vCPUs (AMD EPYC).", "PBEsol bands with spin–orbit coupling of a film, in VASP (10 atoms): 7,942 s on 16 vCPUs (AMD EPYC)."]}